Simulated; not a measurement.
{"formula": "BaTiO3", "space_group": "Pm-3m", "property": "the thermal expansion, the Grüneisen parameter, and the volume and bulk modulus when warm", "method": {"name": "quasi-harmonic phonons, starting from the crystal as relaxed in r²SCAN", "program": "The DFT code; the learned potential PET-OMAD; the learned potential PET-MAD; the learned potential PET-OMat", "settings": {"functional": "PBEsol", "axes": false}, "run_in": "PBEsol", "in_general": "Phonons at a few wavevectors are calculated with the crystal pulled and pushed, after relaxing it in the chosen functional. Grüneisen's relation gives the expansion, at the volume of 0 K. Further anharmonicity and magnetic disorder are left out. For 50 simple crystals at 300 K, PBEsol and r²SCAN were typically 5–10% off measurement, and one time in ten a quarter off (Adachi, 2009; Corruccini and Gniewek, 1961; others). The DFT code gives the forces and stresses. Our own scripts take the compliance and the phonons by finite differences, and sum over the modes. Learned potentials, on structures that they relaxed, usually guide the choice of wavevectors and swelling."}, "values": {"mean_linear_thermal_expansion_at_300_K_by_PBEsol_in_10⁻⁶/K": null, "mean_linear_thermal_expansion_from_300_to_1000_K_by_PBEsol_in_10⁻⁶/K": null, "mean_Grüneisen_parameter_at_300_K_by_PBEsol": null, "thermal_pressure_coefficient_at_300_K_by_PBEsol_in_MPa/K": null, "Reuss_bulk_modulus_at_300_K_by_PBEsol_in_GPa": null, "heat_capacity_at_constant_pressure_at_300_K_by_PBEsol_in_J/(K·mol_of_atoms)": null, "volume_at_300_K_with_vibrations_by_PBEsol_in_Å³_per_atom": null, "mean_linear_thermal_expansion_at_300_K_in_the_full_quasi-harmonic_approximation_by_PBEsol_in_10⁻⁶/K": null, "share_of_the_positive_part_of_the_expansion_at_300_K_that_modes_with_a_negative_Grüneisen_parameter_cancel_by_PBEsol_in_%": null}, "structure": {"cell": {"a": 3.994}, "sites": [["Ba", "1a", 0, 0, 0], ["Ti", "1b", 0.5, 0.5, 0.5], ["O", "3c", 0, 0.5, 0.5]], "relaxed_in": "r²SCAN", "starting_structure": "a calculated one from the Materials Project"}, "notes_on_the_results": {"notes": ["Thermal expansion, quasi-harmonic to first order, in the DFT code with PBEsol, after relaxing the crystal again in that method, to 12.51 Å³ per atom. There is no quasi-harmonic expansion, since in the learned potentials PET-OMAD, PET-MAD and PET-OMat, which relax the structure in place of DFT, the crystal has imaginary modes of 180i, 202i and 244i cm⁻¹ at rest or under a slight strain, and in DFT too a frozen phonon at q = (0, 0, 0) that moves O and Ti the furthest lowers its energy, by 2.9 meV per atom with nothing relaxed. Here q is in the reciprocal axes of the conventional cell."]}, "run_times": {"this_calculation": ["PBEsol single point, 12 runs: from 1 s (5 atoms, 128 k-points) to 19 s (20 atoms, 196 k-points) on 4 vCPUs, summing to 73 s.", "PBEsol relaxation (5 atoms, 128 k-points, 4 steps): 2 s on 4 vCPUs (AMD EPYC).", "The learned potential PET-OMAD, relaxation, and quasi-harmonic phonons in supercells (5-atom unit cell): 37 s on 4 vCPUs (AMD EPYC).", "The learned potential PET-MAD, relaxation, and quasi-harmonic phonons in supercells (5-atom unit cell): 66 s on 4 vCPUs (AMD EPYC).", "The learned potential PET-OMat, relaxation, and quasi-harmonic phonons in supercells (5-atom unit cell): 37 s on 4 vCPUs (AMD EPYC).", "The learned potential PET-MAD, search for soft phonons and shears in small supercells, with nothing relaxed (5-atom unit cell, 13 irreducible q-points): 59 s on 4 vCPUs (AMD EPYC).", "The learned potential PET-OMat, search for soft phonons and shears in small supercells, with nothing relaxed (5-atom unit cell, 13 irreducible q-points): 39 s on 4 vCPUs (AMD EPYC).", "Together these used 21 vCPU-minutes."]}}